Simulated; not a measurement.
{"formula": "KSrBiCl6", "space_group": "P-31c", "property": "lattice thermal conductivity", "of": {"temperature_K": 600}, "method": {"name": "the phonons' Boltzmann equation with three-phonon, four-phonon and isotope scattering, and wave-like tunnelling between branches, on forces from r²SCAN+rVV10", "program": "The DFT code, phono3py 4.13 and FourPhonon 1.3, with our own scripts for the force constants", "known_error": "In our tests near 300 K, some in PBEsol, crystals that were too anharmonic for this method or had imaginary modes came out at 0.3 to 4 times the measured value."}, "notes": ["The crystal is taken as perfectly ordered, and any mixing of its elements on one kind of site, as in a solid solution, would usually lower the conductivity, and greatly if their masses differ widely.", "Wavevectors q are in the reciprocal axes of the conventional cell.", "The vibrations are calculated without spin–orbit coupling, which can shift them with such heavy atoms.", "The remaining notes are on the crystal's structure and ground state.", "Without spin–orbit coupling, the gap in r²SCAN+rVV10 of a compound of Pb, Bi or Po can be far wider than the real one, as it is in PbTe and Bi₂Te₃.", "With spin–orbit coupling a gap in r²SCAN+rVV10 is usually too narrow, so it needn't be nearer the real one than the gap without."], "caution": "Some of these results are doubtful; see the notes after them.", "values": {"conductivity_W_per_m_K": null}, "structure": {"cell": {"a": 7.329, "c": 12.602}, "sites": [["K", "2b", 0, 0, 0], ["Sr", "2c", "1/3", "2/3", 0.25], ["Bi", "2d", "2/3", "1/3", 0.25], ["Cl", "12i", 0.0174, 0.37, 0.6284]], "relaxed_in": "r²SCAN+rVV10", "starting_structure": "a calculated one from the Alexandria database"}, "ground_state": {"method": "r²SCAN+rVV10", "program": "dft", "energy_above_hull_meV_per_atom": 49, "magnetic_order": "none"}, "notes_on_the_results": {"notes": ["The conductivity isn't settled, since in displacements as large as thermal motion's at 600 K the cubic forces are 38.6% of the harmonic ones, and we trust force constants of the lattice at rest only up to 30%. The fitted force constants give no imaginary phonon.", "Its phonons' widths are on average 40.1% of their frequencies, counting none as over 100%, where we trust this perturbation theory only up to 8%. Without four-phonon scattering, whose calculated rates are unsure once they are so high, the mean width would be 19.1%. The solution itself came to 0.34 W/(m K), as a mean over directions. That and the figures below may be far off, and count as no values. In our tests, crystals that were too anharmonic mostly came out at 0.4 to 0.9 times their measured conductivities, but CuI at 4 times. The force constants were fitted to the forces in 78 randomly displaced supercells, with Born charges found by perturbation theory with r²SCAN.", "By direction, the solution came to 0.35 W/(m K) in the plane of a and b, and 0.31 along c.", "The heat capacity is 1.26 MJ/(m³ K). In displacements as large as classical thermal motion's, the cubic forces are 39% of the harmonic ones. The strongest bonds set that figure, which says little of a loosely held atom. Over all the modes, most of which carry little heat, the phonons' widths are on average 40.1% of their frequencies, and would be 19.1% without four-phonon scattering. Four-phonon collisions make 48% of the scattering of those that carry the heat.", "Half of the heat is carried by phonons below 26 cm⁻¹, and nine tenths below 177, in a spectrum that reaches 252. Half is carried by free paths of over 0.40 nm, in modes that hold 3.4% of the heat capacity. Half is carried by phonons that are faster than 1.2 km/s, and half by those that live longer than 0.36 ps. These medians follow whichever modes still carry the heat, so more scattering can raise them.", "By frequency, in steps of 25 cm⁻¹ from zero, the shares of the heat are 48, 19, 7, 9, 4, 1, 2, 4 and 3%, with 4% above 225. By branch, counted from the lowest at each wavevector, the first 6 carry 14, 25, 5, 8, 4 and 2%, and the other 48 together 43%.", "These are the 8 modes with the largest shares of the heat on this mesh of 405 wavevectors, each with its number of equivalent wavevectors, its frequency, speed and lifetime, and their joint share: branch 2 at q = (1/9, 0, 1/5), ×12, 10 cm⁻¹, 1.5 km/s, 4.1 ps, 6.2%; branch 1 at q = (1/9, 0, 1/5), ×12, 10 cm⁻¹, 1.2 km/s, 2.8 ps, 3.0%; branch 2 at q = (1/9, 0, 0), ×6, 9 cm⁻¹, 1.5 km/s, 2.9 ps, 2.7%; branch 4 at q = (1/9, 0, 0), ×6, 18 cm⁻¹, 3.0 km/s, 0.65 ps, 2.7%; branch 2 at q = (1/9, 0, 2/5), ×12, 18 cm⁻¹, 1.7 km/s, 1.7 ps, 2.7%; branch 1 at q = (0, 0, 1/5), ×2, 8 cm⁻¹, 1.5 km/s, 8.1 ps, 2.4%; branch 2 at q = (0, 0, 1/5), ×2, 8 cm⁻¹, 1.5 km/s, 8.1 ps, 2.4%; branch 2 at q = (1/9, 1/9, 0), ×6, 14 cm⁻¹, 1.4 km/s, 3.5 ps, 2.0%. The modes nearest Γ also stand for the longer waves that the mesh misses, so their shares, and those of the lowest frequencies, depend on the mesh. The four-phonon rates are sampled at random, so the lifetime and share of a mode that is scattered mostly that way can be far off.", "It would be 17% higher without four-phonon scattering, the same with one isotope of each element, and the same by relaxation times, which treat every collision as resisting the flow. Tunnelling between modes gives 86% of it, or 0.29 W/(m K), which is left out of the shares of the heat above. In grains of 100 nm, whose walls scatter every phonon, it is 0.34 W/(m K), or 100% as much. That includes 0.29 W/(m K) of tunnelling, which was calculated again with the walls' scattering added to the modes' widths. Of the heat in those grains, tunnelling aside, half is carried below 27 cm⁻¹ and nine tenths below 179, and the lowest three branches carry 42%. With tunnelling, the conductivity within such a grain is 0.35 W/(m K) along a, 0.35 along b and 0.31 along c. Tunnelling isn't calculated again for the mean values without four-phonon scattering and with one isotope of each element, but is held at 0.29 W/(m K).", "By the fitted force constants, the lowest optical mode at Γ is 5 cm⁻¹, with 69% of its kinetic energy on Cl, 19% on K and 11% on Sr; and the lowest mode of the waves that double the cell, at M, is 6 cm⁻¹, with 36% of its kinetic energy on Cl, 31% on Sr, 19% on Bi and 14% on K. Under 40 cm⁻¹ the fit can be off by tens of cm⁻¹, and can hide a weak instability. A mode can be low because its atoms are heavy, so these shares needn't show which atom is held most loosely.", "At 600 K its phonons are strongly damped. Heat then also shifts their frequencies, which is left out, and can change the value by a third or more.", "In its harmonic spectrum, by frozen waves, a mode at Γ or on the zone's boundary is too soft, beside the calculation's noise, to be sure of its frequency or that it's real."]}, "run_times": {"this_property": ["Drawing of randomly displaced supercells: 1 s on 4 vCPUs (AMD EPYC).", "r²SCAN+rVV10 single point, 80 runs: from 5 s (54 atoms, 2 k-points) to 60 s (90 atoms, 4 k-points) on 16 vCPUs, summing to 22 min.", "r²SCAN+rVV10 single point, 2 runs (54 atoms, 1 k-point): 23 to 26 s each on 4 vCPUs (Intel Xeon).", "r²SCAN DFPT permittivity and Born charges with their ground state (18 atoms, 32 k-points, further k-points of its own for the field's response): 22 s on 16 vCPUs (Intel Xeon).", "phono3py and FourPhonon, phonon Boltzmann transport with three-phonon scattering and randomly sampled four-phonon processes, after a fit of force constants to given forces (18 atoms, 405 three-phonon q-points): 4.0 min on 16 vCPUs (AMD EPYC).", "Together these used 7.1 vCPU-hours."]}}